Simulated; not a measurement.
{"material": "amorphous SiO₂/largely crystalline HfO₂ with an oxide layer of 50% Gd and 50% Ta", "family": "dipole layers between amorphous silica and largely crystalline hafnia", "design": {"dopant": "Gd", "codopant": "Ta", "share": 50}, "added_cations_1e14_per_cm2": {"Gd": 3.63, "Ta": 3.63}, "method": "Learned potentials made this structure. NEP89 quenched the two films, and PET-MAD relaxed them, and then, with every mass set to 25 u, melted the middle of the stack at 5000 K, held it at 3200 K for 4.5 ps, cooled it to 1400 K in 9 ps and then to 100 K, and relaxed it. r²SCAN in VASP at 420 eV (PAW, Γ point, dipole correction) then relaxed it for up to 12 steps, towards 0.12 eV/Å. Atoms tagged 0 stayed where the potentials put them, and those tagged 2 moved as one body. A threshold shift is the vacuum step of a blank, which is the same stack with a layer of HfO₂, less this stack's. The learned potential is poor for open 4f shells, so it melted Y in place of Gd, and only the DFT relaxation tells the two apart. There Gd is trivalent, with its 4f electrons held in the core, so their levels are left out of the gap. Our DFT code has no PAW file of Eu, Gd or Yb with 4f in the core, so VASP calculated these cells. The undoped ones are our DFT code's.", "check_against_measurements": "This method missed its check: for six elements, differences between mean shifts were 0.32 V off, where 0.25 was allowed and predicting no change gives 0.44. That supports a large change's direction, and not its size. The other quantities are unchecked. Measured with Gd alone, in other stacks: about −0.35 V from a cap of unknown dose, though +0.11 V without the gate's silicon overlayer (Caraveo-Frescas et al., Applied Physics Letters, 2012).", "limits": "There is no silicon channel, gate metal or fixed charge, and the layer was put at the interface by hand. The potentials have no explicit long-range electrostatics. PET-MAD's energies favour large dipoles more than r²SCAN's do, so it probably exaggerates differences between layers. The slab's free faces can set its gap. The melt's height is fixed by an assumed volume for each oxide, which the added thickness mostly repeats.", "note": "This is one small glass. Its step scatters from glass to glass by 0.6 to 1.2 V, depending on the layer, so only the mean of many is a prediction. A state's shares are of its weight inside VASP's PAW spheres, and another division would give other shares.", "zero_of_the_shifts": "The blank only adds HfO₂ to HfO₂, which should shift nothing, yet its vacuum step lies 0.26 ± 0.05 V from that of the stack with no layer, for an unknown cause. So the zero of these shifts is unsure by about that much, and those from the blank were mostly more negative than the measured ones. This layer's mean shift is negative from the blank and positive from the stack with no layer, so the calculation doesn't show which way it moves a threshold.", "threshold_shift_of_all_cells_V": {"mean": -0.164, "standard_error": 0.07, "cells": 128, "mean_from_the_stack_with_no_layer": 0.1}, "r2SCAN": {"vacuum_step_hafnia_less_silica_eV": 0.743, "slab_gap_eV": 3.158, "highest_filled_state_shares": {"O": 0.91, "Si": 0.0, "Hf": 0.09, "Ta": 0.0, "Gd": 0.0}, "lowest_empty_state_shares": {"O": 0.52, "Si": 0.38, "Hf": 0.0, "Ta": 0.01, "Gd": 0.09}, "threshold_shift_V": -1.627, "largest_force_left_eV_per_angstrom": 0.19, "dopants": {"Gd": {"effective_coordination_number": 4.59, "oxygen_bond_angstrom": 2.24, "share_of_its_oxygens_on_Si": 0.06, "share_of_its_oxygens_on_Hf": 0.82}, "Ta": {"effective_coordination_number": 4.86, "oxygen_bond_angstrom": 1.933, "share_of_its_oxygens_on_Si": 0.06, "share_of_its_oxygens_on_Hf": 0.72}}, "Si_O_Si_bridges": 47, "oxygens_on_one_Si": 2, "O_O_bonds": 0}, "structure_from_the_learned_potentials": {"cell_angstrom": [10.5, 10.5, 30.0], "elements": "O Si O O O O Si O O O Si O O Si O O Si Si Si O O Si O O O Si Si O Si O O O Si O O Si Si O O Si O Si O Si O O O O Si Si O O Si O O Si O O Si O O O O O O O Si O O O Si O O O Hf O O O O O Hf O O Hf O O Hf O O O Hf O O O Hf O O O Hf O Hf O O O O O O O O O O O Hf O O Hf Hf Hf O O Hf O O Hf Hf Hf Hf Hf Hf Hf O O O Hf Hf Hf O O O O O O Hf O O O O O O O O Ta O Ta Gd O O Ta O O Gd Gd O Ta Gd O O O", "tags": "010010001011001101110100101100110100100110001000000100100001011101101111112212221112112212212112212111222112122222112122222121222111111121111212111111111111111111111111", "positions_angstrom": [[7.891, 5.193, 6.601], [9.303, 1.83, 10.736], [6.822, 0.282, 8.33], [1.609, 0.13, 8.281], [2.126, 1.114, 10.419], [0.536, 1.276, 6.159], [8.693, 3.921, 7.265], [8.406, 7.182, 8.302], [6.81, 3.15, 16.269], [0.491, 7.145, 8.194], [8.792, 4.701, 10.372], [7.811, 1.7, 10.15], [2.058, 3.404, 5.651], [9.74, 7.282, 9.24], [9.659, 6.108, 10.401], [7.012, 8.929, 10.251], [4.563, 2.6, 8.539], [2.396, 7.984, 11.709], [3.202, 5.124, 11.891], [7.271, 5.043, 10.855], [5.439, 8.671, 8.034], [9.987, 9.374, 11.452], [3.94, 5.146, 5.512], [1.858, 6.798, 5.921], [2.992, 5.206, 10.261], [4.308, 0.776, 6.21], [5.986, 5.967, 11.208], [0.914, 8.707, 12.048], [6.03, 9.64, 9.184], [7.02, 7.79, 6.128], [4.497, 9.841, 14.538], [4.031, 0.866, 12.263], [7.302, 1.797, 8.596], [9.884, 8.745, 9.96], [4.41, 7.724, 5.766], [0.564, 7.515, 6.598], [7.118, 8.675, 11.85], [9.622, 7.086, 5.97], [4.414, 2.258, 5.462], [3.756, 1.002, 10.667], [9.395, 3.41, 11.238], [1.221, 1.483, 9.083], [6.127, 2.892, 8.637], [3.434, 6.524, 6.248], [4.189, 4.929, 14.663], [3.928, 3.719, 7.585], [5.436, 10.142, 5.853], [4.317, 1.161, 7.802], [8.194, 6.815, 6.721], [3.628, 3.622, 5.996], [8.135, 2.38, 7.312], [2.452, 6.518, 12.46], [0.884, 2.815, 6.58], [3.536, 6.479, 7.858], [9.77, 0.497, 11.592], [1.424, 10.497, 6.659], [8.848, 4.271, 8.825], [2.868, 0.084, 5.923], [5.616, 8.594, 6.417], [10.188, 1.662, 9.414], [0.703, 9.109, 6.34], [6.528, 7.185, 12.18], [2.609, 3.875, 12.693], [4.748, 10.33, 10.027], [10.112, 3.799, 6.491], [4.148, 2.468, 10.086], [3.606, 6.507, 9.458], [1.507, 2.741, 8.096], [5.192, 6.565, 9.916], [8.713, 8.735, 12.296], [4.574, 10.014, 12.984], [3.629, 8.77, 12.41], [4.63, 6.633, 19.611], [2.989, 3.008, 20.58], [10.039, 0.607, 23.009], [8.291, 9.99, 22.722], [10.094, 0.856, 20.882], [6.539, 9.668, 24.534], [8.29, 7.267, 22.53], [8.286, 2.017, 22.522], [7.75, 8.734, 16.963], [9.996, 8.563, 20.74], [1.638, 4.051, 18.764], [4.788, 8.521, 24.111], [10.05, 5.962, 20.741], [8.751, 0.887, 18.724], [1.287, 8.523, 24.114], [1.287, 4.744, 22.724], [0.294, 9.496, 17.287], [4.788, 9.991, 22.719], [8.288, 3.268, 24.108], [5.216, 3.73, 20.032], [8.289, 4.742, 22.722], [7.182, 0.316, 16.706], [7.992, 7.857, 20.326], [3.039, 1.976, 24.478], [3.043, 7.227, 24.487], [7.323, 5.92, 20.541], [6.538, 5.856, 23.013], [2.598, 10.258, 16.546], [10.391, 9.999, 19.265], [9.554, 5.387, 17.878], [4.786, 4.743, 22.723], [6.535, 7.228, 24.482], [6.537, 1.976, 24.476], [4.192, 8.877, 18.312], [7.066, 7.305, 18.297], [4.784, 7.268, 22.527], [2.68, 5.999, 20.989], [4.786, 2.017, 22.522], [10.034, 1.974, 24.481], [1.288, 9.992, 22.721], [3.038, 0.607, 23.007], [1.285, 7.27, 22.532], [5.855, 8.567, 16.331], [8.335, 1.867, 20.399], [8.29, 8.52, 24.113], [0.817, 0.696, 16.167], [3.037, 9.669, 24.534], [1.284, 2.019, 22.524], [4.787, 3.268, 24.108], [10.04, 9.667, 24.538], [10.035, 7.225, 24.49], [1.074, 7.235, 20.456], [10.038, 5.858, 23.016], [1.12, 2.492, 20.103], [1.286, 3.27, 24.11], [6.54, 0.605, 23.006], [3.037, 5.858, 23.015], [2.165, 8.464, 17.454], [8.758, 8.916, 18.71], [3.452, 0.453, 20.867], [6.494, 8.938, 20.735], [0.916, 5.386, 17.311], [5.143, 7.059, 17.76], [3.567, 4.812, 19.61], [6.537, 4.416, 24.536], [6.068, 5.981, 15.978], [1.844, 6.616, 18.599], [4.865, 1.36, 18.536], [1.0, 1.231, 18.618], [10.037, 4.415, 24.538], [8.704, 4.887, 19.57], [3.036, 4.416, 24.538], [3.556, 7.323, 16.332], [4.132, 2.647, 15.687], [7.744, 3.162, 18.839], [9.761, 3.373, 20.425], [6.152, 9.721, 12.588], [9.637, 2.026, 16.404], [1.555, 4.4, 15.647], [5.256, 4.27, 16.132], [4.837, 5.246, 12.099], [4.7, 1.908, 20.292], [4.832, 7.351, 14.715], [6.478, 1.178, 20.86], [1.762, 1.843, 14.733], [8.017, 1.946, 17.225], [2.757, 7.765, 10.136], [8.531, 7.911, 15.426], [10.401, 8.137, 14.656], [4.428, 8.744, 20.551], [0.972, 7.143, 16.221], [2.698, 3.409, 14.617], [4.74, 0.056, 16.73], [0.114, 10.159, 14.706], [4.362, 4.904, 17.652], [1.72, 8.952, 19.499]]}, "structure_after_r2SCAN": {"cell_angstrom": [10.5, 10.5, 30.0], "elements": "O Si O O O O Si O O O Si O O Si O O Si Si Si O O Si O O O Si Si O Si O O O Si O O Si Si O O Si O Si O Si O O O O Si Si O O Si O O Si O O Si O O O O O O O Si O O O Si O O O Hf O O O O O Hf O O Hf O O Hf O O O Hf O O O Hf O O O Hf O Hf O O O O O O O O O O O Hf O O Hf Hf Hf O O Hf O O Hf Hf Hf Hf Hf Hf Hf O O O Hf Hf Hf O O O O O O Hf O O O O O O O O Ta O Ta Gd O O Ta O O Gd Gd O Ta Gd O O O", "tags": "010010001011001101110100101100110100100110001000000100100001011101101111112212221112112212212112212111222112122222112122222121222111111121111212111111111111111111111111", "positions_angstrom": [[7.891, 5.193, 6.601], [9.304, 1.837, 10.748], [6.822, 0.282, 8.33], [1.609, 0.13, 8.281], [2.137, 1.118, 10.404], [0.536, 1.276, 6.159], [8.693, 3.921, 7.265], [8.406, 7.182, 8.302], [6.27, 3.262, 16.335], [0.491, 7.145, 8.194], [8.78, 4.701, 10.378], [7.819, 1.718, 10.138], [2.058, 3.404, 5.651], [9.74, 7.282, 9.24], [9.661, 6.103, 10.391], [6.981, 8.944, 10.279], [4.563, 2.6, 8.539], [2.382, 8.028, 11.68], [3.145, 5.126, 11.916], [7.257, 5.026, 10.851], [5.439, 8.671, 8.034], [9.957, 9.373, 11.458], [3.94, 5.146, 5.512], [1.858, 6.798, 5.921], [2.94, 5.215, 10.268], [4.308, 0.776, 6.21], [5.949, 5.921, 11.226], [0.901, 8.737, 11.981], [6.03, 9.64, 9.184], [7.02, 7.79, 6.128], [4.276, 9.978, 14.534], [4.072, 0.939, 12.241], [7.302, 1.797, 8.596], [9.839, 8.744, 9.955], [4.41, 7.724, 5.766], [0.564, 7.515, 6.598], [7.058, 8.662, 11.885], [9.622, 7.086, 5.97], [4.414, 2.258, 5.462], [3.764, 1.021, 10.662], [9.392, 3.417, 11.239], [1.221, 1.483, 9.083], [6.127, 2.892, 8.637], [3.434, 6.524, 6.248], [3.769, 5.04, 14.673], [3.928, 3.719, 7.585], [5.436, 10.142, 5.853], [4.317, 1.161, 7.802], [8.194, 6.815, 6.721], [3.628, 3.622, 5.996], [8.135, 2.38, 7.312], [2.493, 6.582, 12.442], [0.884, 2.815, 6.58], [3.536, 6.479, 7.858], [9.738, 0.494, 11.582], [1.424, 10.497, 6.659], [8.848, 4.271, 8.825], [2.868, 0.084, 5.923], [5.616, 8.594, 6.417], [10.193, 1.674, 9.419], [0.703, 9.109, 6.34], [6.501, 7.158, 12.153], [2.394, 3.933, 12.664], [4.752, 10.352, 10.005], [10.112, 3.799, 6.491], [4.13, 2.491, 10.072], [3.585, 6.496, 9.468], [1.507, 2.741, 8.096], [5.174, 6.517, 9.913], [8.67, 8.725, 12.293], [4.524, 10.076, 13.0], [3.588, 8.857, 12.358], [4.081, 6.783, 19.673], [2.418, 3.236, 20.676], [9.455, 0.809, 23.059], [7.707, 10.193, 22.772], [9.505, 1.04, 20.949], [5.955, 9.871, 24.584], [7.706, 7.469, 22.58], [7.703, 2.22, 22.572], [7.203, 8.876, 17.062], [9.457, 8.769, 20.809], [1.078, 4.216, 18.835], [4.204, 8.724, 24.161], [9.483, 6.176, 20.748], [8.199, 1.059, 18.806], [0.704, 8.725, 24.165], [0.703, 4.947, 22.774], [-0.264, 9.696, 17.292], [4.204, 10.194, 22.769], [7.704, 3.471, 24.158], [4.628, 3.927, 20.041], [7.705, 4.944, 22.772], [6.669, 0.441, 16.787], [7.462, 8.023, 20.398], [2.456, 2.178, 24.528], [2.459, 7.43, 24.537], [6.804, 6.083, 20.579], [5.954, 6.058, 23.063], [2.052, 10.345, 16.46], [9.843, 10.192, 19.328], [9.056, 5.503, 17.882], [4.202, 4.946, 22.773], [5.951, 7.43, 24.532], [5.953, 2.179, 24.526], [3.588, 9.014, 18.349], [6.538, 7.434, 18.369], [4.2, 7.471, 22.577], [2.115, 6.218, 21.049], [4.202, 2.22, 22.572], [9.451, 2.177, 24.531], [0.704, 10.195, 22.772], [2.454, 0.809, 23.057], [0.701, 7.473, 22.582], [5.315, 8.701, 16.47], [7.774, 2.07, 20.467], [7.706, 8.723, 24.163], [0.277, 0.766, 16.067], [2.453, 9.871, 24.585], [0.701, 2.222, 22.575], [4.203, 3.471, 24.158], [9.456, 9.87, 24.588], [9.452, 7.428, 24.54], [0.514, 7.429, 20.516], [9.454, 6.061, 23.066], [0.562, 2.664, 20.226], [0.702, 3.473, 24.16], [5.956, 0.808, 23.057], [2.453, 6.061, 23.065], [1.605, 8.609, 17.503], [8.221, 9.085, 18.773], [2.834, 0.678, 20.936], [5.936, 9.086, 20.749], [0.423, 5.506, 17.374], [4.604, 7.204, 17.85], [2.974, 5.011, 19.67], [5.953, 4.619, 24.586], [5.554, 6.115, 16.116], [1.324, 6.766, 18.653], [4.299, 1.519, 18.619], [0.476, 1.391, 18.773], [9.454, 4.618, 24.588], [8.17, 5.062, 19.584], [2.452, 4.619, 24.588], [3.014, 7.462, 16.376], [3.562, 2.789, 15.795], [7.218, 3.338, 18.883], [9.204, 3.565, 20.481], [6.1, 9.7, 12.647], [9.125, 2.071, 16.404], [1.095, 4.596, 15.655], [4.735, 4.402, 16.234], [4.798, 5.158, 12.081], [4.124, 2.117, 20.372], [4.353, 7.482, 14.805], [5.912, 1.386, 20.925], [1.211, 2.019, 14.684], [7.515, 2.066, 17.286], [2.757, 7.784, 10.105], [7.925, 8.124, 15.449], [9.827, 8.182, 14.707], [3.838, 8.917, 20.63], [0.417, 7.282, 16.313], [2.22, 3.545, 14.643], [4.192, 0.212, 16.824], [-0.327, 10.226, 14.584], [3.756, 5.064, 17.699], [1.133, 9.108, 19.498]]}, "run_times": ["melt and quench of 2 cells with the learned potential PET-MAD, 64 runs (168 atoms): 2,312 to 5,656 s each on 4 vCPUs (AMD EPYC, Intel Xeon).", "r²SCAN relaxation in VASP, 128 runs (168 atoms): 1,260 to 5,704 s each on 16 vCPUs (AMD EPYC, Intel Xeon).", "HSE06 single point in VASP, 4 runs (168 atoms): 2,047 to 4,325 s each on 16 vCPUs (AMD EPYC)."]}